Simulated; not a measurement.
{"material": "amorphous Hf₅₂Ta₄₈ oxide", "family": "optical oxide films and glasses", "design": {"base": "Ta", "second": "Hf", "second_percent": 52, "third": null, "third_percent": 0, "fourth": null, "fourth_percent": 0}, "nominal_atomic_percent": {"Hf": 16.05, "O": 69.14, "Ta": 14.81}, "method": "One cell of this glass, which learned potentials quenched from the melt and DFT then relaxed. One cell's values scatter about the glass's. Springs kept the hot anions from pairing. So fast a quench leaves more disorder than a real glass has, and the composition may really crystallise or unmix. VASP then calculated the cells in r²SCAN+rVV10 at one k-point, without spin. A learned potential proposes how the ions follow a strain or a field, and directions in which it slides are pinned. That can leave one cell's modulus a fifth too high. The moduli are Voigt's averages, an upper bound. Neighbours are counted within 1.32 times the cation's usual distance to its three nearest anions, and their means are over the cations. The mean bond length averages each kind of bond's median. The formation energy is from the elements' crystals and molecules, with no correction. The electrons' responses are plain r²SCAN's. The spectrum is of independent electrons on a finer mesh, with the empty bands raised by HSE06's shift. Tauc's line is fitted where α is 30,000 to 200,000 per cm, and no gap is given where it ends well below the cells' lowest transitions. The index is at 633 nm, from ε∞ in a finite field, with that spectrum's dispersion.", "check_against_measurements": {"summary": "Against measurements on dense films and bulk glasses of oxides and oxynitrides, this method's mean error, and its root-mean-square error in a change, were: density 1% low and 5% (45 cases); Young's modulus 18% low and 21% (29 cases); index 1% high and 3% (34 cases); dielectric constant κ 3% low and 37% (76 cases); Tauc gap 13% low and 23% (31 cases, and 1 with no value). Over amorphous materials of all sorts, they were 1% high and 2% for 50 bond lengths, and 1% high and 13% for 53 coordination numbers. No formation energy or thermal conductivity was compared.", "properties": {"density": {"bar": "met", "least_change_taken_as_resolved": "12%"}, "Young's modulus": {"bar": "missed, with an error in a change of 21% (23% among films), against a bar of 11% and 64% for predicting no change", "least_change_taken_as_resolved": "26%"}, "refractive index": {"bar": "missed, with an error in a change of 4.1% among films, against a bar of 3.5% and 19% for predicting no change", "least_change_taken_as_resolved": "7%"}, "dielectric constant κ": {"bar": "missed, with an error in a change of 37% (45% among films), against a bar of 15% and 90% for predicting no change", "least_change_taken_as_resolved": "57%"}, "Tauc gap": {"bar": "missed, with an error in a change of 23%, against a bar of 9% and 39% for predicting no change", "least_change_taken_as_resolved": "26%"}, "mean bond length": {"bar": "missed, with an error in a change of 2.7% among films, against a bar of 2% and 22% for predicting no change", "least_change_taken_as_resolved": "4%"}, "mean coordination number": {"bar": "missed, with an error in a change of 13% (15% among films), against a bar of 10% and 69% for predicting no change", "least_change_taken_as_resolved": "17%"}}}, "atoms_in_the_cell": {"Hf": 16, "O": 67, "Ta": 14}, "density_g_per_cm3": 8.413, "youngs_modulus_gpa": 93.893, "mean_coordination": 5.9, "mean_bond_length_angstrom": 2.043, "formation_energy_ev_per_atom": -3.351, "bulk_modulus_gpa": 78.934, "shear_modulus_gpa": 36.064, "failures": [], "structure_from_the_learned_potential": {"cubic_cell_side_angstrom": 10.899, "positions_angstrom": {"Hf": [[8.998, 2.167, 10.492], [3.878, 1.921, 1.692], [4.858, 3.079, 6.072], [9.48, 5.743, 0.786], [4.293, 6.28, 4.722], [4.006, 9.971, 3.532], [9.175, 8.991, 0.358], [6.978, 9.896, 2.804], [4.037, 5.485, 1.338], [6.232, 0.606, 10.804], [6.908, 3.817, 1.588], [0.731, 5.489, 3.263], [0.464, 8.687, 8.566], [1.453, 8.432, 1.26], [3.585, 3.124, 9.35], [7.136, 0.445, 5.726]], "O": [[5.186, 7.416, 6.393], [8.175, 7.177, 10.592], [0.536, 5.015, 1.301], [8.21, 0.612, 3.762], [8.158, 3.43, 3.2], [3.212, 3.43, 4.817], [5.377, 8.877, 2.642], [2.11, 4.514, 8.717], [7.396, 7.941, 7.248], [2.93, 4.207, 0.155], [6.271, 10.418, 7.293], [5.705, 8.15, 9.349], [5.729, 4.836, 0.076], [2.534, 9.746, 2.216], [0.378, 3.621, 3.984], [4.098, 1.192, 6.311], [3.315, 1.096, 3.574], [2.309, 10.058, 5.204], [8.491, 4.06, 0.165], [3.243, 5.582, 6.461], [1.85, 9.137, 10.217], [4.909, 3.618, 2.203], [8.305, 6.486, 5.333], [7.555, 5.793, 1.757], [3.689, 9.723, 7.786], [5.798, 10.627, 4.483], [10.834, 10.017, 1.329], [2.439, 0.761, 0.38], [3.102, 5.613, 3.143], [10.552, 8.797, 4.938], [10.503, 5.212, 9.932], [1.398, 1.628, 5.926], [1.109, 7.554, 3.057], [0.246, 4.572, 6.863], [6.01, 6.417, 3.661], [1.096, 6.277, 5.175], [5.06, 7.105, 0.748], [9.667, 2.682, 8.599], [7.532, 10.175, 0.785], [1.699, 7.933, 6.796], [9.828, 9.446, 9.503], [9.845, 2.043, 1.681], [2.427, 6.697, 0.576], [9.684, 6.015, 2.986], [5.241, 0.463, 1.899], [10.608, 7.507, 0.556], [4.617, 10.396, 10.127], [4.809, 3.492, 7.959], [10.09, 7.719, 7.343], [7.29, 1.997, 0.967], [8.778, 10.298, 6.409], [1.414, 6.845, 8.943], [6.356, 5.828, 8.591], [10.864, 1.305, 10.579], [4.726, 2.119, 10.689], [1.866, 2.432, 2.103], [0.258, 1.027, 3.475], [2.816, 1.417, 8.614], [9.42, 2.3, 5.586], [3.439, 8.068, 4.411], [8.295, 8.291, 2.207], [7.681, 8.689, 4.45], [8.185, 4.646, 7.143], [5.709, 4.988, 5.754], [1.312, 10.446, 8.072], [6.623, 2.301, 5.855], [7.651, 1.081, 9.541]], "Ta": [[1.604, 5.927, 7.138], [2.871, 10.655, 9.69], [2.521, 0.316, 6.705], [7.857, 6.865, 3.446], [1.385, 5.42, 10.346], [9.629, 3.52, 7.011], [6.893, 6.06, 6.819], [0.603, 0.968, 1.397], [1.843, 2.308, 4.167], [1.435, 8.257, 4.888], [8.933, 8.508, 6.068], [9.385, 2.075, 3.625], [6.356, 6.61, 10.394], [5.405, 8.848, 7.656]]}}, "structure_relaxed_by_dft": {"cubic_cell_side_angstrom": 10.844, "positions_angstrom": {"Hf": [[8.959, 2.129, 10.444], [3.851, 1.91, 1.694], [4.836, 3.081, 6.041], [9.436, 5.709, 0.725], [4.247, 6.24, 4.713], [4.009, 9.934, 3.516], [9.12, 8.939, 0.316], [6.962, 9.872, 2.78], [4.016, 5.456, 1.374], [6.201, 0.597, 10.731], [6.864, 3.775, 1.581], [0.712, 5.456, 3.25], [0.461, 8.652, 8.515], [1.444, 8.397, 1.247], [3.616, 3.141, 9.321], [7.124, 0.469, 5.712]], "O": [[5.167, 7.393, 6.363], [8.2, 7.147, 10.466], [0.537, 4.984, 1.298], [8.162, 0.627, 3.747], [8.125, 3.468, 3.18], [3.169, 3.458, 4.81], [5.369, 8.827, 2.62], [2.138, 4.503, 8.68], [7.367, 7.9, 7.222], [2.911, 4.167, 0.195], [6.255, 10.385, 7.288], [5.762, 8.125, 9.361], [5.639, 4.76, 0.063], [2.459, 9.748, 2.246], [0.291, 3.579, 3.963], [4.097, 1.197, 6.296], [3.307, 1.115, 3.586], [2.304, 10.029, 5.171], [8.433, 4.023, 0.147], [3.245, 5.562, 6.46], [1.833, 9.096, 10.16], [4.884, 3.598, 2.229], [8.212, 6.43, 5.276], [7.452, 5.811, 1.595], [3.67, 9.69, 7.764], [5.777, 10.553, 4.49], [10.754, 9.934, 1.316], [2.447, 0.773, 0.391], [3.012, 5.572, 3.144], [10.489, 8.783, 4.892], [10.463, 5.122, 9.856], [1.365, 1.632, 5.924], [1.067, 7.507, 3.022], [0.259, 4.537, 6.819], [5.912, 6.307, 3.548], [1.098, 6.261, 5.141], [5.019, 7.07, 0.746], [9.656, 2.646, 8.583], [7.534, 10.156, 0.774], [1.688, 7.924, 6.752], [9.761, 9.433, 9.409], [9.805, 2.016, 1.682], [2.427, 6.668, 0.588], [9.578, 5.971, 2.925], [5.215, 0.45, 1.915], [10.588, 7.458, 0.498], [4.611, 10.321, 10.069], [4.845, 3.481, 7.929], [10.054, 7.627, 7.288], [7.261, 1.965, 0.977], [8.741, 10.226, 6.386], [1.398, 6.815, 8.904], [6.305, 5.799, 8.585], [10.829, 1.264, 10.529], [4.726, 2.11, 10.656], [1.85, 2.439, 2.117], [0.263, 1.003, 3.472], [2.834, 1.443, 8.576], [9.333, 2.247, 5.592], [3.426, 8.033, 4.358], [8.229, 8.238, 2.151], [7.649, 8.609, 4.397], [8.151, 4.625, 7.141], [5.675, 4.971, 5.711], [1.305, 10.43, 8.059], [6.601, 2.326, 5.786], [7.592, 1.094, 9.456]], "Ta": [[1.586, 5.911, 7.105], [2.862, 10.612, 9.628], [2.518, 0.327, 6.687], [7.774, 6.813, 3.382], [1.396, 5.388, 10.309], [9.587, 3.483, 7.0], [6.854, 6.023, 6.808], [0.62, 0.925, 1.407], [1.826, 2.301, 4.167], [1.429, 8.247, 4.834], [8.892, 8.442, 6.017], [9.355, 2.103, 3.618], [6.363, 6.532, 10.411], [5.414, 8.803, 7.669]]}}, "run_times": ["melt and quench on the learned potential PET-MAD-S 1.6, 6 runs (97 to 104 atoms): 7,103 to 10,073 s each on 4 vCPUs (AMD EPYC).", "r²SCAN+rVV10 relaxation in VASP, 6 runs (97 to 104 atoms): 441 to 1,561 s each on 16 vCPUs (AMD EPYC, Intel Xeon).", "r²SCAN response to a field in VASP, 4 runs (97 to 104 atoms): 885 to 1,838 s each on 16 vCPUs (AMD EPYC, Intel Xeon).", "r²SCAN+rVV10 force constants in VASP, 4 runs (97 to 104 atoms): 678 to 905 s each on 16 vCPUs (AMD EPYC).", "r²SCAN+rVV10 elastic constants in VASP, 6 runs (97 to 104 atoms): 747 to 1,213 s each on 16 vCPUs (AMD EPYC, Intel Xeon).", "HSE06 levels in VASP, 4 runs (97 to 104 atoms): 190 to 305 s each on 16 vCPUs (Intel Xeon).", "r²SCAN optical spectrum in VASP, 4 runs (97 to 104 atoms): 444 to 623 s each on 16 vCPUs (Intel Xeon)."]}